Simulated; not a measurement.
{"material": "amorphous SiO₂/largely crystalline HfO₂ with an oxide layer of 75% Pb and 25% Ce", "family": "dipole layers between amorphous silica and largely crystalline hafnia", "design": {"dopant": "Pb", "codopant": "Ce", "share": 25}, "added_cations_1e14_per_cm2": {"Ce": 1.81, "Pb": 5.44}, "method": "Learned potentials made this structure. NEP89 quenched the two films, and PET-MAD relaxed them, and then, with every mass set to 25 u, melted the middle of the stack at 5000 K, held it at 3200 K for 4.5 ps, cooled it to 1400 K in 9 ps and then to 100 K, and relaxed it. r²SCAN at 500 eV (PAW, Γ point, dipole correction) then relaxed it for up to 12 steps, towards 0.12 eV/Å. Atoms tagged 0 stayed where the potentials put them, and those tagged 2 moved as one body. The undoped stacks' and crystalline oxides' values were calculated beforehand in the DFT code, with the same PAW files. A threshold shift is the vacuum step of a blank, which is the same stack with a layer of HfO₂, less this stack's.", "check_against_measurements": "This method missed its check: for six elements, differences between mean shifts were 0.32 V off, where 0.25 was allowed and predicting no change gives 0.44. That supports a large change's direction, and not its size. The other quantities are unchecked. No measured shift was compared for Ce. No measured shift was compared for Pb.", "limits": "There is no silicon channel, gate metal or fixed charge, and the layer was put at the interface by hand. The potentials have no explicit long-range electrostatics. PET-MAD's energies favour large dipoles more than r²SCAN's do, so it probably exaggerates differences between layers. The slab's free faces can set its gap. The melt's height is fixed by an assumed volume for each oxide, which the added thickness mostly repeats.", "note": "This is one small glass. Its step scatters from glass to glass by 0.6 to 1.2 V, depending on the layer, so only the mean of many is a prediction. A state's shares are as the DFT code divides it among the atoms, and another division would give other shares.", "zero_of_the_shifts": "The blank only adds HfO₂ to HfO₂, which should shift nothing, yet its vacuum step lies 0.26 ± 0.05 V from that of the stack with no layer, for an unknown cause. So the zero of these shifts is unsure by about that much, and those from the blank were mostly more negative than the measured ones.", "threshold_shift_of_all_cells_V": {"mean": -0.707, "standard_error": 0.065, "cells": 122, "mean_from_the_stack_with_no_layer": -0.448}, "r2SCAN": {"vacuum_step_hafnia_less_silica_eV": 0.564, "slab_gap_eV": 1.057, "highest_filled_state_shares": {"Si": 0.0, "O": 0.94, "Hf": 0.05, "Ce": 0.0, "Pb": 0.0}, "lowest_empty_state_shares": {"Si": 0.0, "O": 0.04, "Hf": 0.0, "Ce": 0.96, "Pb": 0.0}, "threshold_shift_V": -0.96, "largest_force_left_eV_per_angstrom": 0.083, "dopants": {"Ce": {"effective_coordination_number": 5.3, "oxygen_bond_angstrom": 2.245, "share_of_its_oxygens_on_Si": 0.46, "share_of_its_oxygens_on_Hf": 0.54}, "Pb": {"effective_coordination_number": 3.95, "oxygen_bond_angstrom": 2.412, "share_of_its_oxygens_on_Si": 0.43, "share_of_its_oxygens_on_Hf": 0.71}}, "Si_O_Si_bridges": 42, "oxygens_on_one_Si": 13, "O_O_bonds": 0}, "structure_from_the_learned_potentials": {"cell_angstrom": [10.5, 10.5, 31.0], "elements": "Si O O Si Si Si Si O O Si Si O Si O O O O O O Si O O Si O O O O Si O Si O Si O O O O O O Si O O O Si O Si O Si Si O Si O Si Si O O Si O O O O O O O Si O Si O O O O O O O O O O Hf O O O O O O Hf Hf O Hf Hf Hf Hf O Hf O O Hf Hf Hf O O O O O O Hf Hf O O O O O O O Hf O O Hf O O O O O Hf O Hf O O O O O O O Hf O Hf O Hf Hf O O O Hf O Hf Hf O Ce O Pb O Pb Pb O O O Pb Ce Pb O O O Pb O", "tags": "111001111100101010001101100110101000101010111000011100101001101101110101111211211211111112111211211121221121112122111221211122121221121121112211111111111111111111", "positions_angstrom": [[3.758, 2.725, 12.318], [3.101, 5.302, 10.463], [3.061, 7.739, 11.056], [3.596, 3.694, 6.839], [5.059, 10.08, 8.659], [0.76, 2.881, 12.81], [1.978, 6.075, 14.332], [0.402, 1.477, 12.068], [4.894, 3.779, 12.776], [2.453, 6.329, 11.534], [6.963, 6.134, 8.426], [6.933, 4.547, 8.717], [0.527, 0.04, 11.355], [4.485, 0.013, 5.449], [2.649, 7.796, 18.894], [4.47, 0.942, 7.963], [2.864, 2.573, 18.455], [0.477, 1.61, 8.106], [4.698, 9.013, 7.511], [1.615, 8.083, 7.298], [2.508, 5.163, 15.569], [10.378, 6.02, 9.503], [4.222, 6.594, 6.792], [5.683, 3.134, 18.278], [9.105, 4.061, 10.181], [10.227, 4.294, 7.448], [6.672, 10.283, 8.826], [3.446, 9.267, 11.286], [9.199, 4.029, 16.275], [5.058, 1.201, 6.446], [0.413, 5.517, 14.38], [3.952, 9.093, 6.048], [10.177, 0.065, 9.964], [4.401, 7.62, 5.511], [2.312, 8.982, 6.089], [0.42, 6.954, 7.226], [4.259, 9.325, 12.682], [8.428, 6.353, 7.724], [3.022, 3.896, 9.69], [5.656, 6.439, 7.534], [2.094, 10.165, 11.215], [4.059, 3.789, 8.387], [4.935, 0.061, 13.579], [3.503, 2.734, 10.713], [7.722, 3.486, 9.671], [4.502, 2.638, 5.995], [7.608, 0.792, 7.927], [0.862, 3.185, 7.923], [8.03, 2.126, 8.798], [7.438, 6.761, 11.372], [7.038, 8.7, 16.67], [10.114, 5.229, 10.923], [9.959, 5.845, 7.965], [2.048, 3.235, 6.823], [10.165, 9.475, 12.203], [10.395, 0.1, 8.36], [8.903, 6.085, 11.731], [1.39, 3.783, 9.35], [3.802, 5.15, 6.191], [4.46, 9.758, 10.104], [6.55, 0.013, 13.466], [8.996, 0.065, 7.498], [3.514, 5.173, 20.706], [6.404, 4.149, 12.335], [0.916, 9.347, 8.099], [1.632, 1.68, 17.977], [6.812, 3.223, 11.033], [7.559, 8.12, 12.217], [6.688, 1.162, 6.611], [2.368, 2.995, 13.074], [2.917, 7.122, 7.707], [7.05, 7.009, 9.81], [9.566, 10.203, 17.496], [1.203, 3.496, 20.979], [6.459, 8.335, 21.586], [6.694, 0.183, 25.551], [10.347, 4.025, 19.491], [8.492, 4.561, 19.224], [8.624, 5.959, 23.911], [9.11, 9.801, 20.759], [3.772, 10.188, 21.573], [9.888, 3.919, 23.17], [1.263, 2.129, 16.439], [9.196, 0.646, 19.239], [7.923, 5.063, 15.235], [3.995, 7.834, 16.137], [2.468, 9.64, 20.026], [5.164, 6.272, 21.188], [0.13, 2.217, 22.144], [5.221, 5.76, 24.421], [0.145, 5.791, 20.48], [5.504, 2.301, 22.572], [1.67, 7.684, 14.258], [3.534, 9.351, 24.379], [5.731, 10.129, 20.791], [10.309, 5.864, 22.571], [7.56, 7.538, 23.205], [0.594, 7.749, 16.995], [6.244, 1.577, 20.694], [3.833, 7.337, 22.254], [6.606, 4.761, 25.395], [9.001, 7.417, 21.706], [0.326, 7.46, 23.675], [5.454, 9.802, 24.361], [0.767, 7.035, 18.915], [4.508, 9.575, 19.208], [7.368, 2.626, 23.461], [6.327, 5.914, 22.723], [9.158, 2.357, 20.637], [1.912, 0.126, 18.349], [1.946, 2.422, 23.296], [6.238, 6.914, 19.543], [2.698, 0.494, 23.124], [6.019, 7.83, 24.531], [7.395, 4.029, 13.609], [7.96, 8.064, 20.027], [4.049, 5.196, 18.065], [6.339, 0.215, 22.744], [4.58, 4.046, 23.398], [4.319, 1.307, 12.765], [3.467, 6.491, 24.923], [2.776, 3.989, 22.321], [6.224, 5.546, 16.043], [9.155, 8.393, 16.663], [8.502, 9.217, 23.822], [9.846, 0.751, 23.266], [0.223, 2.048, 18.719], [8.858, 2.346, 25.5], [0.74, 4.988, 17.94], [1.794, 5.585, 22.889], [4.414, 1.237, 23.947], [4.173, 3.648, 19.509], [0.101, 2.87, 14.275], [8.136, 0.875, 24.382], [0.929, 8.438, 20.587], [10.193, 9.278, 22.45], [8.26, 4.002, 24.596], [7.175, 9.785, 19.298], [1.245, 0.54, 21.339], [3.875, 2.529, 21.292], [2.417, 7.618, 23.679], [1.412, 9.549, 23.427], [7.212, 3.134, 19.586], [0.672, 4.117, 15.967], [0.83, 6.459, 11.64], [10.014, 7.685, 13.412], [8.62, 6.916, 15.111], [7.67, 10.256, 11.604], [7.856, 1.674, 18.276], [5.996, 0.186, 17.398], [9.435, 1.138, 15.545], [6.328, 5.73, 11.939], [5.896, 4.229, 20.718], [9.767, 9.316, 14.932], [5.934, 7.991, 14.794], [4.622, 7.242, 17.975], [2.181, 9.234, 15.894], [9.214, 7.523, 18.612], [2.93, 5.855, 13.023], [0.323, 4.101, 11.886], [4.601, 3.957, 16.232], [4.541, 10.335, 15.104]]}, "structure_after_r2SCAN": {"cell_angstrom": [10.5, 10.5, 31.0], "elements": "Si O O Si Si Si Si O O Si Si O Si O O O O O O Si O O Si O O O O Si O Si O Si O O O O O O Si O O O Si O Si O Si Si O Si O Si Si O O Si O O O O O O O Si O Si O O O O O O O O O O Hf O O O O O O Hf Hf O Hf Hf Hf Hf O Hf O O Hf Hf Hf O O O O O O Hf Hf O O O O O O O Hf O O Hf O O O O O Hf O Hf O O O O O O O Hf O Hf O Hf Hf O O O Hf O Hf Hf O Ce O Pb O Pb Pb O O O Pb Ce Pb O O O Pb O", "tags": "111001111100101010001101100110101000101010111000011100101001101101110101111211211211111112111211211121221121112122111221211122121221121121112211111111111111111111", "positions_angstrom": [[3.691, 2.677, 12.295], [3.086, 5.239, 10.532], [3.044, 7.674, 11.084], [3.596, 3.694, 6.839], [5.059, 10.08, 8.659], [0.686, 2.827, 12.787], [1.786, 5.974, 14.363], [0.352, 1.456, 11.986], [4.787, 3.795, 12.685], [2.408, 6.278, 11.579], [6.963, 6.134, 8.426], [6.933, 4.547, 8.717], [0.464, -0.017, 11.361], [4.485, 0.013, 5.449], [2.357, 7.504, 18.904], [4.47, 0.942, 7.963], [2.419, 2.421, 18.424], [0.477, 1.61, 8.106], [4.698, 9.013, 7.511], [1.615, 8.083, 7.298], [2.272, 5.029, 15.596], [10.369, 6.01, 9.504], [4.222, 6.594, 6.792], [5.276, 2.789, 18.27], [9.08, 4.061, 10.18], [10.227, 4.294, 7.448], [6.672, 10.283, 8.826], [3.401, 9.217, 11.261], [8.962, 3.865, 16.209], [5.058, 1.201, 6.446], [0.216, 5.442, 14.378], [3.952, 9.093, 6.048], [10.141, 0.005, 9.951], [4.401, 7.62, 5.511], [2.312, 8.982, 6.089], [0.42, 6.954, 7.226], [4.24, 9.314, 12.63], [8.428, 6.353, 7.724], [3.018, 3.865, 9.7], [5.656, 6.439, 7.534], [2.031, 10.088, 11.219], [4.059, 3.789, 8.387], [4.866, 0.017, 13.592], [3.46, 2.652, 10.683], [7.705, 3.476, 9.67], [4.502, 2.638, 5.995], [7.608, 0.792, 7.927], [0.862, 3.185, 7.923], [8.03, 2.126, 8.798], [7.395, 6.753, 11.355], [6.754, 8.507, 16.659], [10.09, 5.223, 10.928], [9.959, 5.845, 7.965], [2.048, 3.235, 6.823], [10.086, 9.47, 12.256], [10.395, 0.1, 8.36], [8.859, 6.082, 11.708], [1.39, 3.783, 9.35], [3.802, 5.15, 6.191], [4.399, 9.726, 10.07], [6.486, -0.04, 13.553], [8.996, 0.065, 7.498], [3.089, 4.876, 20.719], [6.309, 4.128, 12.276], [0.916, 9.347, 8.099], [1.234, 1.45, 17.992], [6.765, 3.193, 11.002], [7.499, 8.091, 12.234], [6.688, 1.162, 6.611], [2.298, 2.926, 13.049], [2.917, 7.122, 7.707], [7.041, 7.031, 9.792], [9.25, 10.007, 17.51], [0.767, 3.208, 20.987], [6.071, 8.036, 21.562], [6.263, -0.141, 25.545], [9.976, 3.773, 19.462], [8.113, 4.266, 19.188], [8.193, 5.636, 23.905], [8.738, 9.484, 20.773], [3.39, 9.892, 21.568], [9.457, 3.595, 23.164], [0.856, 1.889, 16.446], [8.785, 0.372, 19.278], [7.67, 4.95, 15.251], [3.733, 7.687, 16.094], [2.114, 9.368, 20.016], [4.733, 6.008, 21.15], [-0.288, 1.904, 22.144], [4.791, 5.436, 24.415], [-0.25, 5.522, 20.465], [5.069, 1.983, 22.59], [1.472, 7.587, 14.285], [3.104, 9.027, 24.373], [5.357, 9.844, 20.789], [9.885, 5.535, 22.568], [7.13, 7.214, 23.199], [0.313, 7.574, 17.021], [5.863, 1.3, 20.709], [3.393, 7.055, 22.227], [6.176, 4.437, 25.389], [8.587, 7.097, 21.708], [-0.104, 7.137, 23.669], [5.023, 9.478, 24.355], [0.451, 6.779, 18.927], [4.156, 9.317, 19.188], [6.937, 2.302, 23.455], [5.861, 5.623, 22.696], [8.729, 2.05, 20.63], [1.602, -0.089, 18.348], [1.515, 2.099, 23.29], [5.86, 6.666, 19.511], [2.268, 0.171, 23.118], [5.589, 7.506, 24.525], [7.258, 3.981, 13.573], [7.607, 7.778, 20.022], [3.798, 4.986, 18.095], [5.909, -0.109, 22.738], [4.149, 3.723, 23.392], [4.314, 1.306, 12.801], [3.037, 6.167, 24.917], [2.35, 3.672, 22.317], [5.97, 5.376, 16.073], [8.864, 8.206, 16.694], [8.072, 8.893, 23.816], [9.416, 0.427, 23.26], [-0.175, 1.772, 18.737], [8.428, 2.023, 25.494], [0.42, 4.746, 17.946], [1.364, 5.262, 22.882], [3.984, 0.913, 23.941], [3.779, 3.396, 19.501], [0.006, 2.77, 14.236], [7.706, 0.552, 24.376], [0.556, 8.166, 20.522], [9.748, 8.952, 22.496], [7.83, 3.678, 24.59], [6.827, 9.522, 19.314], [0.878, 0.265, 21.326], [3.48, 2.249, 21.263], [1.987, 7.295, 23.673], [0.982, 9.226, 23.421], [6.82, 2.855, 19.583], [0.438, 3.967, 15.942], [0.785, 6.423, 11.644], [9.844, 7.62, 13.459], [8.397, 6.777, 15.097], [7.637, 10.255, 11.701], [7.476, 1.403, 18.252], [5.644, 0.021, 17.417], [9.21, 1.016, 15.618], [6.28, 5.706, 11.87], [5.508, 4.003, 20.65], [9.564, 9.152, 14.958], [5.658, 7.882, 14.778], [4.344, 7.053, 17.938], [1.9, 9.092, 15.963], [8.862, 7.275, 18.578], [2.808, 5.802, 13.093], [0.277, 4.076, 11.885], [4.35, 3.779, 16.25], [4.382, 10.214, 15.076]]}, "run_times": ["melt and quench of 2 cells with the learned potential PET-MAD, 64 runs (162 atoms): 2,190 to 7,304 s each on 4 vCPUs (AMD EPYC, Intel Xeon).", "r²SCAN relaxation, 128 runs (162 atoms): 320 to 14,587 s each on 16 vCPUs (AMD EPYC, Intel Xeon).", "HSE06 single point, 3 runs (162 atoms): 591 to 923 s each on 16 vCPUs (AMD EPYC)."]}